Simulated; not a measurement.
{"formula": "TaO2F", "space_group": "Imma", "property": "band gap under pressure", "method": {"name": "r²SCAN, from cells of slightly less and more volume with the shape and atoms relaxed, at 0 K", "program": "dft", "known_error": "In our tests of r²SCAN on nine mostly stiff crystals without moments, the gap's dE/d ln V was on average 1.0 eV from the measured one and its dE/dP 7 meV per GPa, though a soft crystal's error per GPa can be many times that."}, "notes": ["The slopes leave out spin–orbit coupling, which can change them.", "The remaining notes are on the crystal's structure and ground state.", "In a wide-gap oxide of Ti, V, Nb, Ta, Mo or W, the gap in r²SCAN is typically 0 to 15% below the measured edge of absorption, by our tests.", "With spin–orbit coupling a gap in r²SCAN is usually too narrow, so it needn't be nearer the real one than the gap without."], "values": {"gap_slope_with_pressure_meV_per_GPa": 10.9, "gap_slope_with_log_volume_eV": -2.01, "least_direct_gap_slope_with_log_volume_eV": -2.01, "hydrostatic_bulk_modulus_GPa": 184}, "measured": ["Measured on TaO2F (Pm-3m): bulk modulus 36 GPa."], "structure": {"cell": {"a": 5.615, "b": 7.666, "c": 5.637}, "sites": [["Ta", "4e", 0, 0.25, 0.0288], ["O", "4a", 0, 0, 0], ["O", "4c", 0.25, 0.25, 0.25], ["F", "4d", 0.25, 0.25, 0.75]], "relaxed_in": "r²SCAN", "starting_structure": "a calculated one from the Open Quantum Materials Database"}, "ground_state": {"method": "r²SCAN", "program": "dft", "energy_above_hull_meV_per_atom": 38, "band_gap_eV": 3.04, "band_gap_with_spin_orbit_eV": 2.92, "magnetic_order": "none"}, "notes_on_the_results": {"notes": ["With 2% less and more volume (steps of 0.02 in ln V), and the shape and atoms relaxed, the pressure changes by +3.85 and −3.51 GPa, which is a bulk modulus of 184 GPa. Each 1% of volume changes a by 0.34%, b by 0.24% and c by 0.42%.", "The r²SCAN gap changes by +40 meV when squeezed and by −40 meV when stretched, so dE/d ln V is −2.01 eV and dE/dP is 10.9 meV per GPa.", "The gap stays direct, so the least direct gap has nearly the same slope.", "The remaining notes are on the crystal's structure and ground state.", "The crystal lies 38 meV per atom above another structure of this formula, one from our own calculations in space group P3_121."]}, "run_times": {"this_property": ["r²SCAN relaxation in a fixed cell, 6 runs (8 atoms, 300 k-points): from 6 s (2 steps) to 8 s (3 steps) on 16 vCPUs (AMD EPYC), summing to 39 s.", "r²SCAN single point with band energies, 3 runs (8 atoms): from 7 s (72 k-points, bands at 45 k-points) to 9 s (4×4×4 k-mesh, bands at 53 k-points) on 4 vCPUs (AMD EPYC), summing to 24 s.", "Together these used 12 vCPU-minutes."]}}